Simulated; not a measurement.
{"formula": "Fe3Ge", "space_group": "Pm-3m", "property": "dilute substitutional solute", "of": {"solute": "Te"}, "method": {"name": "r²SCAN supercell, relaxed in a fixed cell and corrected for its strain", "program": "dft", "known_error": "In pure non-magnetic metals, plain r²SCAN missed 22 measured heats of solution by 0.13 eV on average and up to 0.5, 32 changes of volume by 0.6 Å³ and up to 3.8, with transition metals' the worst, and 18 bindings with a vacancy by 0.07 eV and up to 0.2, and all three heats at saturation were 0.3 to 0.7 eV too high; no compound was checked; no magnet was checked in this functional."}, "notes": ["One atom of Te took the place of one of Ge or Fe in a ferromagnetic supercell of 64 atoms that repeats every 10.4 Å, and the atoms were relaxed in the fixed cell. Each of two unlike sites was calculated.", "The remaining notes are on the crystal's structure and ground state.", "r²SCAN can give a metal moments that are too large, or that the real one lacks, and can choose the wrong order."], "structure": {"cell": {"a": 3.663}, "sites": [["Fe", "3c", 0, 0.5, 0.5], ["Ge", "1a", 0, 0, 0]], "relaxed_in": "r²SCAN", "starting_structure": "a calculated one from the Materials Project"}, "values": {"replaces": "Ge", "heat_of_solution_from_its_element_eV": 1.32, "chemical_potential_of_the_replaced_atom_for_that_heat_from_its_element_eV": -0.2, "heat_of_solution_at_saturation_eV": 1.55, "change_of_volume_Å3_per_solute_atom": 10.3}, "ground_state": {"method": "r²SCAN", "program": "dft", "energy_above_hull_meV_per_atom": 0, "magnetic_order": "ferromagnetic"}, "notes_on_the_results": {"notes": ["Its heat of solution on Ge is 1.32 eV, counted from trigonal Te (space group P3_121). That is for the growth of the host that favours the solute most, with a chemical potential, counted from the element at 0 K, of −0.20 eV for Ge, in equilibrium with solid Fe₉Ge (structure by analogy). The heat would be 3.65 eV on Fe, in the growth that favours each. So those differences needn't be site preferences. The Te prefers the site of Ge to that of Fe by 2.40 eV where the host is grown poorest in Ge, and the site of Ge to that of Fe by 2.13 eV where it is poorest in Fe. At saturation the heat on Ge is 1.55 eV, with chemical potentials, counted from the elements at 0 K, of −0.24 eV for Te and −0.20 eV for Ge, in equilibrium with solid FeTe from the Materials Project and solid Fe₉Ge (structure by analogy). That heat depends on how stable solid Fe₉Ge really is, for which only a predicted structure was used. The higher the heat at saturation, the less dissolves.", "With the Te on Ge, relaxing moves the nearest atoms: 12 Fe by 0.06 Å outwards. The Te stays on the site, and as nearest neighbours has 12 Fe at 2.65 Å. By the cell's stress and the host's bulk modulus, each atom of Te would swell the crystal by 10.3 Å³, or 84% of a mean atom's volume. For the fixed cell's strain, 0.04 eV has been taken off its energy there. For a large misfit, larger cells changed the heats by up to 0.2 eV in our three tests, and may change them by more. The Te has next to no moment. It changes the crystal's net moment by +0.70 μB.", "On Fe the Te would change the volume by +15.6 Å³, and has 8 Fe at 2.65 Å and 4 Ge at 2.76 Å.", "No site between the atoms was calculated. Each cell was relaxed again after the Te had been pushed 0.3 Å off its place, so that no symmetry could hold it. That gained no more than 0.02 eV. A lower form may still have been missed. Zero-point motion and the entropy of vibrations are left out."]}, "run_times": {"this_property": ["Choice of a supercell: 2 s on 16 vCPUs (AMD EPYC).", "r²SCAN single point, 3 runs (4 atoms, 3,456 k-points, spin-polarised): 7 to 13 s each on 4 vCPUs (AMD EPYC), summing to 32 s.", "r²SCAN single point, 2 runs (64 atoms, 6×6×6 k-mesh, spin-polarised): 81 s to 3.3 min each on 16 vCPUs (AMD EPYC).", "r²SCAN relaxation in a fixed cell, 6 runs (64 atoms, 3×3×3 k-mesh, spin-polarised): from 36 s (4 steps) to 5.0 min (5 steps) on 16 vCPUs, summing to 12 min.", "Together these used 4.6 vCPU-hours.", "Its runs, timed or not, include those on the perfect crystal, but not any shared ones behind its elements' energies and its competing phases."]}}